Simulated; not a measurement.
{"formula": "YMgAl4", "space_group": "P-3m1", "property": "electric field gradients and quadrupole couplings", "method": {"name": "r²SCAN", "program": "dft", "known_error": "In our tests on 74 crystals, 83 quadrupole couplings of various elements lay typically 10% from the measured ones, and within 25% four times in five, though small ones can be far off."}, "notes": ["The gradients are for atoms at rest. Vzz is the tensor's principal value of largest size. A coupling is the size of eQVzz/h, for the isotope's tabulated quadrupole moment Q (Stone, IAEA, INDC(NDS)-0833, 2021). A site's number counts its element's sites in the structure's order."], "caution": "Some of these results are doubtful; see the notes after them.", "structure": {"cell": {"a": 5.517, "c": 8.753}, "sites": [["Y", "2d", "1/3", "2/3", 0.0687], ["Mg", "2d", "1/3", "2/3", 0.4426], ["Al", "1a", 0, 0, 0], ["Al", "1b", 0, 0, 0.5], ["Al", "6i", 0.171, 0.829, 0.7473]], "relaxed_in": "r²SCAN", "starting_structure": "a calculated one from the Materials Project"}, "values": {"sites": {"Y": {"Vzz_1e21_V_per_m2": 1.28, "asymmetry": 0.0}, "Mg": {"Vzz_1e21_V_per_m2": -0.8, "asymmetry": 0.0, "isotope": "25Mg", "quadrupole_coupling_size_MHz": 3.86, "highest_NQR_line_MHz": 1.16}, "Al1": {"Vzz_1e21_V_per_m2": 1.43, "asymmetry": 0.0, "Vzz_axis": "along c", "isotope": "27Al", "quadrupole_coupling_size_MHz": 5.07, "highest_NQR_line_MHz": 1.52}, "Al2": {"Vzz_1e21_V_per_m2": -0.64, "asymmetry": 0.0, "Vzz_axis": "along c", "isotope": "27Al", "quadrupole_coupling_size_MHz": 2.26, "highest_NQR_line_MHz": 0.679}, "Al3": {"Vzz_1e21_V_per_m2": 0.49, "asymmetry": 0.24, "Vzz_axis": "towards a neighbouring Al", "isotope": "27Al", "quadrupole_coupling_size_MHz": 1.74, "highest_NQR_line_MHz": 0.515}}}, "ground_state": {"method": "r²SCAN", "program": "dft", "energy_above_hull_meV_per_atom": 28, "magnetic_order": "none"}, "notes_on_the_results": {"notes": ["At Al2, a coarser mesh of k-points changes the gradient by 5%.", "By Löwdin's projections, Al1's p orbital along the axis of Vzz holds 0.63 electrons, and the two across it 0.82 each on average; Al2's p orbital along the axis of Vzz holds 0.71 electrons, and the two across it 0.91 each on average; Al3's p orbital along the axis of Vzz holds 0.79 electrons, and the two across it 0.83 each on average. These counts move charge from anions to cations, so they compare only between sites with like neighbours, and to about 0.03 electron. In our tests such counts followed large changes of a gradient, but not always those of about 10%.", "At Y and Mg, a coarser mesh of k-points may change the gradient by up to a quarter, or by 0.04 × 10²¹ V/m² where it is small."]}, "run_times": {"this_property": ["r²SCAN single point with electric field gradients (12 atoms, 972 k-points): 8 s on 16 vCPUs (AMD EPYC).", "r²SCAN single point with electric field gradients (12 atoms, 450 k-points): 10 s on 4 vCPUs (AMD EPYC).", "r²SCAN single point (12 atoms, 450 k-points): 13 s on 4 vCPUs (AMD EPYC).", "Together these used 3.7 vCPU-minutes."]}}